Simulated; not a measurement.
{"molecule": "TeO2", "what": "The cross section and rate for the ionisation of tellurium dioxide by electrons, with its polarisability, in the gas", "formula": "O2Te", "about": "Each species is calculated as one molecule in vacuum, in its lowest form found. Molecules are chosen to fill series, and some have never been made.", "series": ["The ions of MO2, in the gas", "The ions of TeOₙ, in the gas", "The ions of TeO2Fₙ, in the gas", "The ions of TeO2Clₙ, in the gas", "The ions of TeO2Brₙ, in the gas", "The ions of TeO2(OH)ₙ, in the gas"], "method": {"structure": "The lowest form found of the neutral, a singlet, from starts that the learned potential OrbMol-v2 proposed. It was relaxed in ωB97X-D3(BJ), in PySCF.", "cross_section": "The binary-encounter-Bethe (BEB) model of Kim and Rudd (Phys. Rev. A 50, 3954), a formula with no fitted constant, on the binding and kinetic energies of Hartree–Fock orbitals from PySCF 2.15.1. Those are in def2-TZVP. The level with the largest share (55%) of the orbital that ωB97X-D3(BJ)'s ion lacks is moved to ωB97M-V's vertical ionisation energy, as is any that lies above that, and the others keep Hartree–Fock's energies, which are often too deep. The rates depend strongly on those levels, so they're rougher than the peak. It's the total over all the ions that a collision gives, but leaves out excitation followed by autoionisation. Orbitals of like energies are listed together. Atoms beyond Ne have that basis uncontracted, and SBKJC core potentials, after Huo and Kim (Chem. Phys. Lett. 319, 576). Ionisation from those cores is left out.", "on_G₀W₀'s_levels": "The same sum, on ωB97X-D3(BJ)'s orbitals in that basis, with their binding energies from PySCF's G₀W₀ (density-fitted, by analytic continuation), and with no level moved. Each estimates a band of the photoelectron spectrum, without spin–orbit coupling, though beyond about 20 eV a real band often breaks up into satellites. Levels that DFT puts deeper than 40 eV only keep DFT's energies, and are marked so. A level's make-up is Löwdin's, in the free atoms' orbitals.", "dipole_and_polarisability": "ωB97M-V without its VV10 term, in PySCF, with all electrons in x2c-TZVPPall and diffuse functions. The polarisability is the electronic part alone, from the dipole in small static fields."}, "checks_against_measurements": ["On 13 measured peak cross sections of main-group molecules (etchants, CO2 and halides of Si, Ga, Ge and Sn), BEB on Hartree–Fock's levels is off by a mean of 1.54 Å² (20.6%), and it misses the limits that were set beforehand (20% in values, 50% in their differences, and 85% of those with the right sign). Its mean signed error is -9.8%, and its largest is 3.71 Å². Its differences between related molecules are 38% off, and 10 of the 11 that are clearly not zero have the right sign. On those 13, BEB on G₀W₀'s levels is off by 22.7%, and misses the limits too. On 7 more (alcohols, oxides of nitrogen and C2H2), which are too few to judge, the two are off by 12.5% and 20.6%, or 16.1% and 19.5% with a rough value for SiMe4.", "The rates, and the cross sections away from the peak, aren't checked.", "On 240 measured photoelectron bands up to 20 eV, of 50 small closed-shell molecules with no metal (matched in order), G₀W₀ is off by a mean of 0.24 eV (1.6%) and at most 1.0 eV, which passes the limit of 3% that was set beforehand. On 58 measured first bands of closed shells, many with heavy atoms, G₀W₀ is off by a mean of 0.15 eV (1.3%) and at most 0.5 eV, which passes the limit of 3% that was set beforehand. Radicals' aren't checked.", "On 16 measured polarisabilities (of hydrides, halides, three metallocenes and OsO4), ωB97M-V is off by a mean of 0.31 Å³ (3.6%), which passes the limit of 6% that was set beforehand, as do its trends. It had no case like this one, so this counts as unchecked."], "vertical_ionisation_energy_eV": {"ωB97M-V": 11.02, "PBE0-D3(BJ)": 10.92, "r²SCAN-D4": 10.84, "B2GP-PLYP-D3(BJ)": 11.21, "CCSD(T)": 11.17}, "Hartree–Fock_orbitals_[binding_eV,kinetic_eV,electrons]": [[12.1, 49.1, 2, "moved to the ionisation energy"], [12.1, 55.0, 2], [13.0, 62.0, 2], [14.4, 38.0, 2], [15.3, 44.0, 2], [15.4, 53.3, 2], [21.5, 35.6, 2], [34.3, 75.3, 2], [35.8, 63.8, 2], [559.7, 794.7, 4]], "BEB_cross_section_Å²": {"12 eV": 0.0781, "15 eV": 0.624, "20 eV": 2.06, "30 eV": 4.16, "50 eV": 6.04, "70 eV": 6.6, "100 eV": 6.61, "200 eV": 5.47, "500 eV": 3.32, "1000 eV": 2.04}, "its_peak": {"eV": 84, "Å²": 6.67}, "BEB_rate_coefficient_for_Maxwellian_electrons_m³_per_s": {"kT = 2 eV": {"value": 9.1e-17, "with_the_methods'_highest_and_lowest_ionisation_energies": [8.5e-17, 9.6e-17]}, "kT = 3 eV": {"value": 9.2e-16, "with_the_methods'_highest_and_lowest_ionisation_energies": [8.9e-16, 9.6e-16]}, "kT = 5 eV": {"value": 7.1e-15, "with_the_methods'_highest_and_lowest_ionisation_energies": [6.9e-15, 7.2e-15]}, "kT = 10 eV": {"value": 4.1e-14, "with_the_methods'_highest_and_lowest_ionisation_energies": [4e-14, 4.1e-14]}}, "on_G₀W₀'s_levels": {"G₀W₀_levels_[binding_eV,kinetic_eV,electrons,make-up]": [[11.0, 55.6, 2, "82% O 2p"], [11.3, 60.9, 4, "98% O 2p"], [13.4, 36.4, 2, "57% O 2p, 42% Te 5p"], [13.7, 42.1, 2, "62% O 2p, 30% Te 5p"], [13.8, 54.8, 2, "76% O 2p"], [19.3, 38.0, 2, "51% Te 5s, 23% O 2s"], [28.7, 76.3, 2, "82% O 2s"], [30.1, 60.3, 2, "66% O 2s, 23% Te 5s"], [523.1, 793.9, 4, "100% O 1s", "DFT's"]], "BEB_cross_section_Å²": {"12 eV": 0.164, "15 eV": 1.02, "20 eV": 2.68, "30 eV": 5.0, "50 eV": 7.04, "70 eV": 7.59, "100 eV": 7.52, "200 eV": 6.16, "500 eV": 3.71, "1000 eV": 2.27}, "its_peak": {"eV": 80, "Å²": 7.63}, "BEB_rate_coefficient_for_Maxwellian_electrons_m³_per_s": {"kT = 2 eV": 1.4e-16, "kT = 3 eV": 1.3e-15, "kT = 5 eV": 9.3e-15, "kT = 10 eV": 5e-14}, "agreement": "Its first level, at 11.02 eV, is within 1% of ωB97M-V's vertical ionisation energy. Its peak is 14% above that on Hartree–Fock's levels, and its rate at kT = 3 eV is 42% above theirs."}, "in_ωB97M-V": {"dipole_moment_D": 4.24, "mean_polarisability_Å³": 6.09}, "atoms_in_ωB97X-D3(BJ)_Å": "Te 0.000 0.000 0.000; O -1.645 -0.545 0.368; O 0.796 -1.154 -1.083", "run_times": ["ωB97X-D3(BJ) relaxations of a neutral species, with its vibrations, and its single points in four functionals and with spin–orbit coupling, and its ions at that structure, its Hartree–Fock orbitals and its dipole in small fields, in PySCF (3 atoms): 209 s on 4 vCPUs (AMD EPYC).", "ωB97X-D3(BJ) single points of a neutral and its cation, with the neutral's Hartree–Fock orbitals and G0W0 levels, in PySCF (3 atoms): 16 s on 4 vCPUs (AMD EPYC)."]}